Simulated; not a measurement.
{"formula": "RbTbIn2I6", "space_group": "R3", "property": "Bader charges", "method": {"name": "r²SCAN+rVV10, with Bader's analysis of the density", "program": "our DFT code", "known_error": "In our tests on ten compounds of lanthanides with 4f in the core, our DFT code's charge on the lanthanide was 0.03 to 0.08 e higher than VASP's, and no other element's differed by more."}, "notes": ["A Bader charge is not an oxidation state: in a salt it's usually smaller, and in an alloy it also counts how the atoms share the space.", "Our own script averages the atoms' charges, and gives any maximum of the density on a bond between two like atoms of a non-metal or metalloid to those atoms.", "The values leave out spin–orbit coupling.", "The remaining notes are on the crystal's structure and ground state.", "Tb is calculated as trivalent, with its 4f electrons held in the core, so their moment and levels are left out. Its PAW file is pslibrary's, regenerated with an added f projector that was set by agreement with VASP.", "The ground state leaves out spin–orbit coupling, which may narrow its gap.", "The gap in r²SCAN+rVV10 is usually too narrow, but the 4f levels that are left out, above all Pr's and Tb's, can really lie inside a wide gap, and make the real one narrower still."], "caution": "The crystal's structure or ground state is in some doubt; see the notes after the results.", "values": {"mean_charges_e": {"Rb": 0.83, "Tb": 1.9, "In": 0.65, "I": -0.67}, "mean_basin_volumes_Å3": {"Rb": 29.5, "Tb": 18.0, "In": 33.4, "I": 53.9}}, "structure": {"cell": {"a": 8.631, "c": 21.323}, "sites": [["Rb", "3a", 0, 0, 0], ["Tb", "3a", 0, 0, 0.4821], ["In", "3a", 0, 0, 0.2785], ["In", "3a", 0, 0, 0.7996], ["I", "9b", 0.0238, 0.7349, 0.3928], ["I", "9b", 0.0368, 0.3086, 0.5601]], "relaxed_in": "r²SCAN+rVV10", "starting_structure": "a calculated one from the Alexandria database"}, "ground_state": {"method": "r²SCAN+rVV10", "program": "our DFT code", "energy_above_hull_meV_per_atom": 63, "magnetic_order_without_4f_moments": "none"}, "notes_on_the_results": {"notes": ["The basins leave out 5% of the cell, where the density is under 0.001 electrons per bohr³.", "The remaining notes are on the crystal's structure and ground state.", "The crystal's relaxation moved far from the starting structure."]}, "run_times": {"this_property": ["Our DFT code, r²SCAN+rVV10 single point with Bader charges (10 atoms, 98 k-points): 29 s on 4 vCPUs (AMD EPYC)."]}}